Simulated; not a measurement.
{"formula": "Cr2B", "space_group": "Fddd", "property": "relaxed structure and formation energy", "method": {"name": "r²SCAN", "program": "dft", "known_error": "On magnetic metals in our tests, it missed measured formation enthalpies by 0.08 eV per atom and volumes by 2% on average."}, "notes": ["A learned potential took the relaxation's first steps, and DFT finished it. No distortion of lower symmetry was looked for, except any that an order of spins or orbitals brings, so the crystal may be unstable against one.", "The hull is built from a list of measured and predicted phases of these elements, in the same method. Most of those were relaxed by a learned potential and then loosely by DFT, which in a few left the potential's cell as it was.", "In our tests the cohesive energies of 22 transition metals missed by 0.4 eV per atom on average, and a compound carries its elements' errors in proportion.", "The states at the Fermi level are averaged over about 0.1 eV.", "A label such as Cr1 counts that element's sites, in the structure's order.", "r²SCAN puts the magnetic metals Cr, Fe and Co too low in energy beside many of their compounds, so one that has been made can seem unstable, most of all where that element is among its competing phases. In our tests, the formation energies of CoSb, Co₂P, Zr₂Co, HfCo₂, FeGe, FeSi and Cr₃Si lay about 0.1 to 0.2 eV per atom above measured ones, but those of Pt's alloys with Cr or Fe (CrPt₃, FePt, FePt₃ and Fe₃Pt) lay about as far below.", "r²SCAN can give a metal moments that are too large, or that the real one lacks, and can choose the wrong order."], "caution": "Some of these results are doubtful; see the notes after them.", "values": {"formation_energy_eV_per_atom": -0.224, "energy_above_hull_meV_per_atom": 58, "cohesive_energy_eV_per_atom": 4.61, "band_gap_eV": 0.0, "states_at_fermi_level_per_eV_per_atom": 0.45, "unenhanced_sommerfeld_coefficient_mJ_per_K2_per_mol_of_atoms": 1.06, "density_g_per_cm3": 6.74, "volume_Å3_per_atom": 9.42, "magnetic_order": "antiferromagnetic", "kind_of_order_is_decided_in_this_method": true, "net_moment_μB_per_formula_unit": 0.0, "dimensions_of_bonding": 3, "is_polar": false, "nearest_neighbours_Å": {"B–B": 2.12, "Cr–B": 2.19}, "neighbours": {"Cr1": "4 B (2 at 2.19 and 2 at 2.20 Å) and 11 Cr at 2.43 to 2.74 Å", "Cr2": "4 B at 2.20 Å and 11 Cr at 2.43 to 2.74 Å", "B": "2 B at 2.12 Å and 8 Cr (2 at 2.19 and 6 at 2.20 Å)"}, "lowest_mixture_of_other_formulas": [{"formula": "CrB", "space_group": "I4_1/amd", "share_of_atoms": 0.667, "formation_energy_eV_per_atom": -0.424, "structure_is_from": "the Materials Project"}, {"formula": "Cr", "share_of_atoms": 0.333}], "energy_above_that_mixture_meV_per_atom": 58}, "measured": ["Measurements find no magnetic order, down to 2 K, by magnetisation measurements, on a polycrystal (Schoop et al., arXiv:1406.4527, 2014).", "The measured hardness is 13.2 GPa, under a load of 0.49 N (quoted by Akopov, thesis, 2018).", "The measured Debye temperature is 804 K, from the low-temperature heat capacity, on a polycrystal (Schoop et al., arXiv:1406.4527, 2014).", "The measured Sommerfeld coefficient is 11.11 mJ/K² per mole of formula units, from 2 to 10 K, from the heat capacity, on a polycrystal (Schoop et al., arXiv:1406.4527, 2014).", "Measured: Sommerfeld coefficient 3.7 mJ/(K² mol of atoms) (from 2 to 10 K, from the heat capacity, on a polycrystal).", "Measured: density 6.58 g/cm³ (orthorhombic).", "Measured: density 6.53 g/cm³ (orthorhombic, calculated from lattice constants).", "Measured: density 6.58 g/cm³ (orthorhombic, theoretical density).", "Measured on Cr2B (I4/mcm): volume 9.67 Å³/atom (diffraction)."], "structure": {"origin_choice": 2, "cell": {"a": 4.228, "b": 7.338, "c": 14.582}, "sites": [["Cr", "16f", 0.125, 0.2908, 0.125], ["Cr", "16g", 0.125, 0.125, 0.5412], ["B", "16g", 0.125, 0.125, 0.2505]], "relaxed_in": "r²SCAN", "before_relaxation": {"source": "a calculated one from the Materials Project", "space_group": "Fddd", "origin_choice": 2, "cell": {"a": 4.189, "b": 7.297, "c": 14.506}, "sites": [["Cr", "16f", 0.125, 0.2902, 0.125], ["Cr", "16g", 0.125, 0.125, 0.5421], ["B", "16g", 0.125, 0.125, 0.2507]]}}, "notes_on_the_results": {"notes": ["The formation energy is relative to antiferromagnetic bcc Cr and α-rhombohedral B.", "Another structure of this formula, a measured one (COD 1009055) in space group I4/mcm, lies 7 meV per atom above the crystal.", "The relaxed crystal is itself among the listed phases, one from the Materials Project, and the Materials Project or the COD lists a sample in its space group.", "In its magnetic order, a distortion shifts atoms by up to 0.02 Å, which is averaged out in the structure that is given."]}, "run_times": {"relaxation_and_ground_state": ["r²SCAN single point, 8 runs (12 atoms): from 10 s (384 k-points, light settings) to 4.8 min (384 k-points, spin-polarised, light settings) on 4 vCPUs, summing to 15 min.", "r²SCAN single point, 14 runs (spin-polarised): from 21 s (12 atoms, 384 k-points, light settings) to 2.4 min (12 atoms, 768 k-points) on 16 vCPUs, summing to 15 min.", "r²SCAN relaxation, 4 runs (12 atoms): from 23 s (324 k-points, 7 steps) to 3.8 min (320 k-points, spin-polarised, 6 steps) on 16 vCPUs (AMD EPYC), summing to 7.8 min.", "r²SCAN single point with band energies (12 atoms, 768 k-points, bands at 540 k-points, spin-polarised): 7.1 min on 16 vCPUs (AMD EPYC).", "Together these used 9.1 vCPU-hours."]}}